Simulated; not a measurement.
{"formula": "La4PtIn", "space_group": "F-43m", "property": "orbital make-up of the electronic states", "method": {"name": "r²SCAN, with Löwdin's projections of the states", "program": "our DFT code", "known_error": "In our tests on 61 crystals, our DFT code and VASP agreed within 0.05 eV on a centre and 1 point on a share nine times in ten, but another choice of orbitals often changes a share by 10 to 60% of itself, and typically moves a centre by 0.1 eV, or by 0.3 for an early metal's d and 0.7 for a metal's p."}, "notes": ["Our DFT code projects the states on free atoms' orbitals, made orthogonal by Löwdin's method, and our own script averages over energy, so counts and shares are approximate.", "A shell's centre is the mean energy of the middle 80% of its filled states, over all its element's atoms, and its marks are the means around their 10% and 90% points. Its count includes its share of the bonds, so a formally empty shell has one too.", "Energies are from the Fermi level, and states are counted down to −12 eV, or −17 for La 5d, In 5s and In 5p. A shell may have gaps between its marks, so its centre is a mean and needn't be a level. Weight in a distant band can pull a mark far out, and the centre too.", "Densities of states are of both spins, and are converged to about 5%, except beside narrow peaks and in dips. Those at the Fermi level are averaged over about 0.1 eV, so beside a steep edge they take in its tail.", "The rest of the states lies in shells that aren't named, such as most elements' outer s, or in no orbital, as between the atoms. Most metals' empty p shells aren't projected on, so their neighbours' counts and shares take in part of that weight.", "The d shell of La is wide enough to take in part of the neighbours' states, so its weight in the filled states and at the Fermi level can be too high.", "The f shell of La is empty in the free atom, so its count is mixed in from other states, and its weight in the filled states and at the Fermi level depends much on the projection.", "These states are calculated without spin–orbit coupling, which would split In 5p and Pt 5d."], "caution": "The crystal's structure or ground state is in some doubt; see the notes after the results.", "structure": {"cell": {"a": 14.437}, "sites": [["La", "16e", 0.0995, 0.0995, 0.0995], ["La", "24f", 0.3139, 0, 0], ["La", "24g", 0.5538, 0.25, 0.25], ["Pt", "16e", 0.8921, 0.8921, 0.8921], ["In", "16e", 0.3293, 0.3293, 0.3293]], "relaxed_in": "r²SCAN", "starting_structure": "a calculated one from the Alexandria database"}, "values": {"filled_shells": {"La 5d": {"electrons_per_atom": 2.2, "centre_eV": -1.49, "lower_mark_eV": -4.2, "upper_mark_eV": -0.2}, "La 4f": {"electrons_per_atom": 0.1, "centre_eV": -1.48, "lower_mark_eV": -3.9, "upper_mark_eV": -0.1}, "Pt 5d": {"electrons_per_atom": 8.8, "centre_eV": -3.73, "lower_mark_eV": -4.1, "upper_mark_eV": -3.4}, "In 5s": {"electrons_per_atom": 1.2, "centre_eV": -5.36, "lower_mark_eV": -7.2, "upper_mark_eV": -3.5}, "In 5p": {"electrons_per_atom": 2.1, "centre_eV": -1.73, "lower_mark_eV": -4.7, "upper_mark_eV": -0.4}}, "states_at_the_fermi_level_per_eV_per_atom": 0.96, "mean_states_per_eV_per_atom_in_ranges_from_the_fermi_level": {"−1.5 to 0 eV": 0.9, "−0.3 to 0 eV": 1.08, "0 to 0.3 eV": 1.06, "0 to 1.5 eV": 1.46}, "shares_at_the_fermi_level_percent": {"La 5d": 69, "In 5p": 9, "La 4f": 8, "Pt 5d": 2, "In 5s": 1, "the rest": 12}, "states_at_the_fermi_level_per_eV_per_atom_of_its_element": {"La 5d": 0.99, "La 4f": 0.11, "Pt 5d": 0.14, "In 5s": 0.033, "In 5p": 0.51}}, "ground_state": {"method": "r²SCAN", "program": "our DFT code", "energy_above_hull_meV_per_atom": 13, "magnetic_order": "ferromagnetic"}, "notes_on_the_results": {"notes": ["Within 1.5 eV of the Fermi level the density of states, per eV and atom and averaged over about 0.1 eV, is highest (2.18) at the upper end of that range. Within 1.5 eV of the Fermi level it is lowest (0.66) at −0.45 eV.", "The remaining notes are on the crystal's structure and ground state.", "DFT often gives a metal weak moments that the real one lacks, so this one's may not be real."]}, "run_times": {"this_property": ["Our DFT code, r²SCAN single point with density of states (24 atoms, 5×5×5 k-mesh, 8×8×8 k-mesh for the density of states, spin-polarised): 7.7 min on 16 vCPUs (Intel Xeon)."]}}